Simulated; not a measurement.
{"formula": "AgH3F6", "space_group": "P-1", "property": "relaxed structure and formation energy", "method": {"name": "r²SCAN+rVV10", "program": "dft", "known_error": "On layered crystals in our tests, it missed measured formation enthalpies by 0.08 eV per atom and volumes by 1.9% on average; but in 131 F-rich crystals, r²SCAN+rVV10, mostly without a U, made every volume smaller than the measured one, by 6% on average. Its competing phases and elements may have used any of our builds. Put on one zero, their energies agreed within 0.13 meV per atom in nine of ten, but about one magnetic run in fifty ended in another state."}, "notes": ["The hull is built from a list of measured and predicted phases of these elements, in the same method. Most of those were relaxed by a learned potential and then loosely by DFT, which in a few left the potential's cell as it was.", "In our tests the cohesive energies of 22 transition metals missed by 0.4 eV per atom on average, and a compound carries its elements' errors in proportion.", "The formation energy leaves out zero-point energy, which matters with so much hydrogen.", "A label such as Ag1 counts that element's sites, in the structure's order.", "The formation energy is relative to fcc Ag, H₂ molecules and F₂ molecules.", "Our list of phases has no other structure of this formula, so none was compared.", "In our tests on oxides and fluorides of Cu or Ag that is beyond divalent, the gap in r²SCAN+rVV10 was typically 45 to 65% narrower than HSE06's, which may itself be too wide."], "structure": {"cell": {"a": 5.137, "b": 5.836, "c": 7.273, "alpha": 95.41, "beta": 98.79, "gamma": 98.04}, "sites": [["Ag", "1a", 0, 0, 0], ["Ag", "1e", -0.5, -0.5, 0], ["H", "2i", -0.0068, 0.5058, 0.3069], ["H", "2i", 0.2553, 1.0047, 0.6185], ["H", "2i", 0.7514, 0.7377, 0.5803], ["F", "2i", 0.2837, 0.4228, 0.7588], ["F", "2i", 0.2091, -0.0829, 0.717], ["F", "2i", 0.1525, 0.7304, 0.0541], ["F", "2i", 0.173, 0.4944, 0.3608], ["F", "2i", 0.3102, 0.1186, 0.4437], ["F", "2i", 0.3572, 0.1986, 0.0795]], "relaxed_in": "r²SCAN+rVV10", "before_relaxation": {"source": "a calculated one from the Alexandria database", "space_group": "P-1", "cell": {"a": 5.555, "b": 6.632, "c": 8.193, "alpha": 94.51, "beta": 98.09, "gamma": 114.13}, "sites": [["Ag", "1a", 0, 0, 0], ["Ag", "1b", 0, 0, 0.5], ["H", "2i", 0.0632, 0.5478, 0.3159], ["H", "2i", 0.1506, 0.688, 0.8836], ["H", "2i", 0.45, 0.7318, 0.4457], ["F", "2i", 0.1101, 0.5927, 0.7295], ["F", "2i", 0.1224, 0.0637, 0.7428], ["F", "2i", 0.1814, 0.7704, 0.0036], ["F", "2i", 0.2727, 0.7403, 0.3899], ["F", "2i", 0.3283, 0.2676, 0.4823], ["F", "2i", 0.3329, 0.2451, 0.1039]]}}, "values": {"formation_energy_eV_per_atom": -1.451, "energy_above_hull_meV_per_atom": 27, "cohesive_energy_eV_per_atom": 3.0, "band_gap_eV": 0.88, "gap_is_direct": false, "least_direct_gap_eV": 0.91, "density_g_per_cm3": 3.52, "volume_Å3_per_atom": 10.6, "magnetic_order": "none", "dimensions_of_bonding": 2, "is_polar": false, "nearest_neighbours_Å": {"H–F": 0.96, "Ag–F": 1.9}, "neighbours": {"Ag1": "6 F (2 at 1.90, 2 at 2.00 and 2 at 2.50 Å) [AgF₆ octahedron, uneven bonds, angles 78 to 102°]", "Ag2": "6 F (2 at 1.91, 2 at 1.98 and 2 at 2.44 Å) [AgF₆ octahedron, uneven bonds, angles 79 to 101°]", "H1, H2 and H3": "1 F at 0.96 Å, facing 1 F at 1.53 to 1.56 Å (F–H···F 168 to 173°)", "F1": "1 H at 1.56 Å (bonded to another atom) and 1 Ag at 1.91 Å", "F2": "1 H at 0.96 Å and 1 Ag at 2.50 Å", "F3": "2 Ag at 1.90 and 2.44 Å (146° apart)", "F4 and F5": "1 H at 0.96 Å", "F6": "2 Ag at 1.98 and 2.00 Å (130° apart)"}, "shortest_distances_of_other_pairs_Å": {"Ag–Ag": 3.61}, "lowest_mixture_of_other_formulas": [{"formula": "HF", "space_group": "Cmc2_1", "share_of_atoms": 0.6, "formation_energy_eV_per_atom": -1.678, "structure_is_from": "our own calculations"}, {"formula": "AgF3", "space_group": "P6_122", "share_of_atoms": 0.4, "formation_energy_eV_per_atom": -1.177, "structure_is_from": "the Materials Project"}], "energy_above_that_mixture_meV_per_atom": 27}, "notes_on_the_results": {"notes": ["DFT reaches this structure both by itself and after a learned potential has taken the relaxation's first steps. No distortion of lower symmetry was looked for, except any that an order of spins or orbitals brings, so the crystal may be unstable against one.", "Through its 6 F, each Ag shares corners with 4 Ag (Ag–F–Ag 130 to 146°).", "The strongest bonds, judged by their lengths, form layers and separate HF groups, and the shortest contact between those is H–F at 1.53 Å. Between atoms other than H it is F–F at 2.49 Å.", "No lower state came from starting with parallel or opposed spins.", "The band gap is indirect, from the zone-boundary point k = (0.5, −0.5, 0) to a point near k = (−0.38, 0.38, 0.43). The least direct gap lies at the zone-boundary point k = (−0.5, 0.5, 0.5). Here k is in the reciprocal axes of the conventional cell."]}, "run_times": {"relaxation_and_ground_state": ["The learned potential PET-MAD, first guess at the structure, which DFT may not use (20 atoms): 16 s on 4 vCPUs (Intel Xeon).", "r²SCAN+rVV10 single point, 6 runs (20 atoms): from 6 s (60 k-points, light settings) to 19 s (240 k-points) on 16 vCPUs (Intel Xeon), summing to 86 s.", "r²SCAN+rVV10 relaxation, 6 runs (20 atoms): from 7 s (48 k-points, 2 steps) to 59 s (48 k-points, 28 steps) on 16 vCPUs (Intel Xeon), summing to 2.8 min.", "r²SCAN+rVV10 single point with band energies, 2 runs (20 atoms, 112 k-points): 13 s (bands at 29 k-points) and 21 s (bands at 293 k-points) on 16 vCPUs (Intel Xeon).", "Together these used 78 vCPU-minutes."]}}